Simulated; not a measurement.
{"formula": "LiAg2GaF6", "space_group": "P2_1/c", "property": "Bader charges", "method": {"name": "r²SCAN, with Bader's analysis of the density", "program": "our DFT code", "known_error": "In our tests on over 100 crystals, our DFT code's and VASP's mean charges of an element differed by 0.01 e in the median, and by about 0.3 e at most, in perchlorates, where our DFT code's match a calculation with all the electrons."}, "notes": ["A Bader charge is not an oxidation state: in a salt it's usually smaller, and in an alloy it also counts how the atoms share the space.", "Our own script averages the atoms' charges, and gives any maximum of the density on a bond between two like atoms of a non-metal or metalloid to those atoms.", "The remaining notes are on the crystal's structure and ground state.", "r²SCAN puts Cu's and Ag's filled d levels too high, so such a compound's gap is typically 1 to 2 eV too narrow, and can close."], "values": {"mean_charges_e": {"Li": 0.93, "Ag": 0.81, "Ga": 2.19, "F": -0.79}, "mean_basin_volumes_Å3": {"Li": 2.9, "Ag": 17.5, "Ga": 6.3, "F": 12.0}}, "structure": {"cell": {"a": 5.506, "b": 5.489, "c": 9.464, "beta": 125.64}, "sites": [["Li", "2a", 0, 0, 0], ["Ag", "4e", 0.2467, 0.0102, 0.7495], ["Ga", "2d", 0.5, 0, 0.5], ["F", "4e", 0.2133, 0.2292, 0.467], ["F", "4e", 0.2398, 0.7442, 0.4665], ["F", "4e", 0.3221, 0.0044, 0.258]], "relaxed_in": "r²SCAN", "starting_structure": "a calculated one from the Alexandria database"}, "ground_state": {"method": "r²SCAN", "program": "our DFT code", "energy_above_hull_meV_per_atom": 0, "magnetic_order": "none"}, "run_times": {"this_property": ["Our DFT code, r²SCAN single point with Bader charges (20 atoms, 200 k-points): 14 s on 16 vCPUs (Intel Xeon)."]}}